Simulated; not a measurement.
{"formula": "Y2Ag2Sn3", "space_group": "Cmcm", "property": "Bader charges", "method": {"name": "r²SCAN, with Bader's analysis of the density", "program": "our DFT code", "known_error": "In our tests on over 100 crystals, our DFT code's and VASP's mean charges of an element differed by 0.01 e in the median, and by about 0.3 e at most, in perchlorates, where our DFT code's match a calculation with all the electrons."}, "notes": ["Sites are numbered by element in the order of the structure's list, and are given only where an element's atoms differ by 0.05 e or more.", "A Bader charge is not an oxidation state: in a salt it's usually smaller, and in an alloy it also counts how the atoms share the space.", "Our own script averages the atoms' charges, and gives any maximum of the density on a bond between two like atoms of a non-metal or metalloid to those atoms.", "Electrons between the atoms, as in an electride, count as an atom's unless the density has a maximum there.", "The values leave out spin–orbit coupling.", "The remaining notes are on the crystal's structure and ground state.", "r²SCAN puts grey tin, the reference for Sn, about 0.1 eV per atom too far below white tin, the metal (against the real difference in Mehl et al., arXiv:2010.07168). So a metal's formation energy can be about 0.1 eV too high for each Sn atom, as our fit to measured intermetallics also finds, with a wide scatter. That changes its energy above the hull only where elemental Sn is a competing phase."], "structure": {"cell": {"a": 4.635, "b": 19.84, "c": 7.359}, "sites": [["Y", "4c", 0, 0.0423, 0.25], ["Y", "4c", 0, 0.8445, 0.25], ["Ag", "8f", 0, 0.2971, 0.5438], ["Sn", "4c", 0, 0.208, 0.25], ["Sn", "8f", 0, 0.4312, 0.0525]], "relaxed_in": "r²SCAN", "starting_structure": "a guess, made by putting other elements into a known structure and scaling its cell"}, "values": {"mean_charges_e": {"Y": 1.61, "Ag": -0.5, "Sn": -0.74}, "charges_of_unlike_sites_e": {"Y1": 1.57, "Y2": 1.65, "Sn1": -0.21, "Sn2": -1.01}, "mean_basin_volumes_Å3": {"Y": 18.1, "Ag": 21.1, "Sn": 30.3}}, "ground_state": {"method": "r²SCAN", "program": "our DFT code", "energy_above_hull_meV_per_atom": 65, "magnetic_order": "none"}, "run_times": {"this_property": ["Our DFT code, r²SCAN single point with Bader charges (14 atoms, 288 k-points): 11 s on 16 vCPUs (AMD EPYC)."]}}